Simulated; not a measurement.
{"title": "A matched pair for the selective deposition of Ru: Ru(acac)₃, with BuSH as the inhibitor, on Ru(0001) and on Si₃N₄", "precursor": "Ru(acac)₃ [tris(acetylacetonato)ruthenium]", "inhibitor": "BuSH [butanethiol]", "co-reactant": "H₂ [hydrogen]", "series": ["Selective deposition: each precursor, after BuSH [butanethiol], on two surfaces. The first is bare Ru(0001), and the second is amorphous Si₃N₄ with 4.3 NH₂ and 4.3 NH per nm²", "Selective deposition: Ru(acac)₃ [tris(acetylacetonato)ruthenium], after each inhibitor, on two surfaces. The first is bare Ru(0001), and the second is amorphous Si₃N₄ with 4.3 NH₂ and 4.3 NH per nm²"], "method": "Plane-wave PAW DFT, on periodic slabs. Learned potentials quenched any glass and proposed the poses and paths, and r²SCAN+rVV10 refined the lowest, so it gives the structures, bond lengths and charges. The other functionals' energies are single points on those structures, with hybrids only where the slab has a gap. A lower pose or path may exist, and only a few sorts of first reaction were searched. On a layer those were up to three sorts at what is left of the surface, and one attack on the inhibitor.", "known_errors": "Such calculations failed our test of whether they predict a measured selectivity. A kinetic rule, which we fixed beforehand, turned their energies into a call of growth on one surface, on the other, or with no selectivity. It was right for 22 of 50 published cases (44%), where always saying “no selectivity” is right for 25. Of the 25 selective cases it got 6 and had 3 backwards, and it called 9 of the other 25 selective. Where all the functionals agreed it was right for 19 of 38. On 24 further cases it got 11, as does that same guess. This tests the slabs, the energies and that rule together, and says nothing of any one energy's accuracy. The simpler comparisons of rates that are given here weren't tested themselves, and neither they nor the methods' agreement should be read as a forecast of whether or where a film grows. Each surface is one small, ideal patch, which is taken to stay as it is. A rate is that of the most reactive site that was found, however scarce, so a face with few such sites can seem as reactive as one with many. Steps, grain boundaries, dirt, later reactions, the precursor's decomposition in the gas and the growth of nuclei are left out, so a ratio of first steps' rates isn't a film's selectivity. This method's transition states missed our check against measurements: r²SCAN+rVV10 put 18 of 19, mostly of small molecules on silicon and metals, lower against the gas than experiments do, and was off by 0.38 eV on average (76% of their mean size, or 3.7 decades in a rate at 250 °C), and rev-vdW-DF2 by 0.30 eV (59%). A second check judged r²SCAN+rVV10's mean errors by pass marks that we fixed beforehand. Its measurements are mostly of small molecules, and its desorptions mostly of weakly bound ones, near 200 K. The 55 free-energy barriers to desorption from metals were 22% off, mostly too high, which passes, but is no better than guessing one value for all (rev-vdW-DF2 was 30% off, mostly too low, and misses). Without Au and Ag r²SCAN+rVV10's error is 32%, which would miss. The 31 on bare oxides and graphite were 18% off, which passes (rev-vdW-DF2 was 29% off, and misses). The 20 prefactors of desorption were 1.5 decades off, mostly too high, which only just passes, but is no better than guessing one value for all. The 16 free-energy barriers to a first reaction on metals were 26% off, mostly too low, which misses (rev-vdW-DF2 was 26% off, mostly too low, and misses). The 14 free-energy barriers to a layer's decomposition on metals were 51% off, mostly too high, which misses, and is no better than guessing one value for all (rev-vdW-DF2 was 50% off, and misses). The worst was four times too high, in a perfect layer that left its fragments no free site, and 3 more layers gave no value. The 10 chances that a precursor reacts at a collision were 4.2 decades off, too high in 8, which misses, and is no better than guessing one value for all (rev-vdW-DF2 was 4.0 decades off, too high in 8, and misses). About half of those references are our estimates from the dose that saturates a face, whereas the calculation is for its best site. The 12 chances that H₂ or CH₄ reacts at a collision with a metal were 1.6 decades off, too high in 12, which passes (rev-vdW-DF2 was 1.0 decades off, too high in 10, and passes). The 43 full layers' densities were 27% off, which misses. On metals the outcome was right for 42 of 43 molecules that react on heating, and 18 of 27 that leave whole, which misses. Another 5 of its slowest cases hadn't ended. No rate was checked for a precursor of Mo, Ru or Hf, on a native oxide, or for any precursor on a layer. The Si₃N₄ slab isn't in its lowest form. The values here count from the slab as it was prepared, unless they say otherwise.", "definitions": "Energies are electronic ones, in eV, with no zero-point term. A binding energy, a top and a reaction energy count from the surface and the molecule apart, and are negative where they lie lower. A reaction's top is its highest saddle, or what stands in for one, and its products may lie higher still. Its barrier is that top above the whole molecule's bound state, as it's given. No barrier was searched between that state and the gas or a path's start, so the desorption barrier is taken as the binding's size. A reaction's values are those of the site where its path was followed, and its product may lie lower at another. A table of the fastest reaction's rates takes each method's own fastest at each temperature. But on a layer each reaction's way in from the gas was followed too, and gives the top where it's the harder step. A layer's loss counts from the intact layer, with any co-reactant apart. It's that of one of the better-held molecules, so a weaker one may go sooner, and the last ones later. A method that has no value for it is given r²SCAN+rVV10's in the fates. Those and the uptakes are a freshly dosed layer's, before any co-reactant. A star marks what is bound to the surface, and ·H a molecule or ligand that has taken up a hydrogen.", "rates": {"about": "Rates are by transition-state theory, from each named method's energies on r²SCAN+rVV10's structures, with a value for each temperature. The spread is the range of the methods' logarithms. rev-vdW-DF2 and optB88-vdW are close kin, so their agreement shows little. Gases are ideal, with their translation, rigid rotation, symmetry number and spin. Calculated vibrations are r²SCAN+rVV10's harmonic ones, of the whole molecule and of the surface's light atoms that it engages. A small imaginary one counts as real, and any under 50 cm⁻¹ is raised to that. Estimated vibrations come from a rule of ours, which turns a gas's rigid motions into soft vibrations and is fitted to calculated ones, so their prefactors are only typical ones. On 919 calculated states, most of them outside that fit, it misses the free energy's thermal part by 12% on average (about 13-fold in a rate at 280 °C), and by far more with bulky ligands, so it's shifted to match a like calculated state where there is one. For a bulky precursor that is bonded or reacting on an insulator's layer, that shift instead comes from fits of ours to how tightly its structure is held, made on about 4,000 calculated states. With each face left out in turn, they miss those states' thermal part by 5% on average (about threefold in a rate at 250 °C). They're less sure in the most crowded states, and at a top that is no saddle. On a conductor's layer the same fits are used, and are less sure, since they were made on insulators. They're corrected there by half of their mean miss on the clean face, for that precursor or else for others. Every site is taken to cover 0.2 nm², to match the calculated one, to ignore its neighbours and to trap each molecule that strikes it while it's empty. Desorption follows from that by detailed balance. “At once” marks a constant over kT/h, about 10¹³ s⁻¹, where this theory fails and no spread is given. A reaction's rate is how fast an unreacted site is converted for good, if that were its only reaction. A product can fall back until its by-product leaves, or until a further step uses it up, which is assumed to take a second. Only the time that a site spends unreacted is counted, so a rate can exceed that step's. A layer's group that leaves as a molecule counts as lost only once it's in the gas. An H atom that splits off an arriving molecule on a metal is assumed not to return. The rate includes the wait for a molecule, so it can't exceed the collisions, and methods that all reach that limit may still differ on the barrier. Tunnelling, other conformers and a weakly bound molecule's free gliding are left out, so the spread isn't the whole error. These are single steps on an ideal face, and not rates of growth.", "celsius": [150, 250, 350], "pressures_Pa": {"precursor": 10, "inhibitor": 100, "co-reactant": 100}}, "surfaces": {"Ru(0001)": {"is": "bare Ru(0001)", "work_function_eV": {"r²SCAN+rVV10": 5.14}}, "Si₃N₄": {"is": "amorphous Si₃N₄ with 4.3 NH₂ and 4.3 NH per nm²", "note": "This is one patch of 1.2 nm² of one glass, whose sites differ from each other and from other patches'. Its top has tetrahedra that share an edge, which may be unusually reactive.", "slab's_band_edges_from_the_vacuum_eV": {"r²SCAN+rVV10": {"highest_filled": -4.53, "lowest_empty": -0.76}, "HSE06-D3(BJ)": {"highest_filled": -5.15, "lowest_empty": -0.75}}}}, "precursor_on_the_clean_surfaces": {"Ru(0001)": {"doubts": ["Some of these results are doubtful; see the notes after them."], "whole_molecule": {"held_by": "3 bonds between its Ru and the face's Ru, 5 bonds between its O and the face's Ru and 4 bonds between its C and the face's Ru", "shortest_distances_Å": {"its Ru to the face's Ru": 2.56, "its O to the face's Ru": 2.08, "its C to the face's Ru": 2.2}, "its_most_stretched_bond": "Ru–O, by 118%", "bader_charge_of_the_bound_molecule_e": -1.38, "binding_energy_eV": {"r²SCAN+rVV10": -4.89, "rev-vdW-DF2": -4.02, "optB88-vdW": -3.92, "spread": "0.97 eV (20%)"}, "vibrations": "calculated", "desorption": {"log10_prefactor_per_second_at_250_C": 22.9, "log10_rate_constant_per_second": {"r²SCAN+rVV10": [-36.3, -24.9, -17.3], "rev-vdW-DF2": [-26.0, -16.6, -10.3], "optB88-vdW": [-24.7, -15.5, -9.4], "spread": [11.6, 9.4, 7.9]}}}, "fastest_reaction_by_r²SCAN+rVV10_at_250_C": {"equation": "Ru(acac)₃ → C₁₅H₂₀O₆Ru* + H*, by C–H scission", "doubts": ["Some of these results are doubtful; see the notes after them."], "sort": "scission of one of its C–H bonds", "lengths_at_its_top_Å": {"C–H, parting": 1.4}, "bader_charge_of_the_gas's_atoms_at_its_end_e": -1.54, "vibrations": "calculated", "log10_prefactor_per_second_at_250_C": 12.4, "notes_on_the_results": {"doubts": ["By r²SCAN+rVV10 at 250 °C its H could return within a second, so its rate holds only if that H is carried off.", "Its reaction energy is that of a lower form of the product, to which no way was calculated."]}}, "other_reactions": [{"equation": "Ru(acac)₃ → Ru(acac)₂* + acac*", "doubts": ["Some of these results are doubtful; see the notes after them."], "notes_on_the_results": {"doubts": ["At 250 °C its product mostly falls back.", "Its saddle is that of one stage of the reaction, and wasn't joined to the reactants and the product, so a higher one may lie on the way.", "On its path the molecule comes near its periodic image, so the values include that contact."]}}], "notes_on_the_results": {"doubts": ["The bound molecule comes within 2.9 Å of its periodic image, so its energy includes that contact.", "The bound molecule has a bond far longer than in the gas (Ru–O, by 118%), so it's only loosely called whole. Its binding, and the barriers that count from it, are those of a molecule that has already opened or partly come apart."]}}, "Si₃N₄": {"cell": "2.33 nm², 210 atoms before the gas, 1×1 k-points and 540 eV", "doubts": ["Some of these results are doubtful; see the notes after them."], "whole_molecule": {"held_by": "1 hydrogen bond between its O and the face's H", "shortest_distances_Å": {"its O to the face's H": 2.14}, "bader_charge_of_the_bound_molecule_e": -0.03, "binding_energy_eV": {"r²SCAN+rVV10": -1.18, "rev-vdW-DF2": -0.99, "optB88-vdW": -1.36, "HSE06-D3(BJ)": -1.31, "spread": "0.37 eV (31%)"}, "vibrations": "calculated", "desorption": {"log10_prefactor_per_second_at_250_C": 20.3, "log10_rate_constant_per_second": {"r²SCAN+rVV10": [7.5, 10.0, 11.6], "rev-vdW-DF2": [9.8, 11.8, "at once"], "optB88-vdW": [5.4, 8.3, 10.2], "HSE06-D3(BJ)": [5.9, 8.7, 10.5], "spread": [4.4, 3.5, null]}}}, "fastest_reaction_by_r²SCAN+rVV10_at_250_C": {"equation": "N–H* + Ru(acac)₃ → N–Ru(acac)₂* + Hacac", "sort": "exchange of its acac with the face's N–H", "lengths_at_its_top_Å": {"N–H, parting": 1.03, "H–O, forming": 1.74, "Ru–N, forming": 2.65}, "reaction_energy_with_the_by_product_in_the_gas_eV": {"r²SCAN+rVV10": 0.85, "rev-vdW-DF2": 0.79, "optB88-vdW": 0.59, "HSE06-D3(BJ)": 0.57, "spread": "0.28 eV (33%)"}, "the_same_with_the_product_settled_to_a_lower_form_which_the_rates_do_not_use_eV": {"r²SCAN+rVV10": 0.0, "rev-vdW-DF2": -0.03, "optB88-vdW": -0.18, "HSE06-D3(BJ)": -0.25, "spread": "0.25 eV"}, "desorption_barrier_of_the_by_product_eV": {"r²SCAN+rVV10": 1.43, "rev-vdW-DF2": 1.29, "optB88-vdW": 1.54, "HSE06-D3(BJ)": 1.27, "spread": "0.27 eV (19%)"}, "vibrations": "calculated", "log10_prefactor_per_second_at_250_C": 12.7}, "notes_on_the_results": {"doubts": ["D3's coefficients for Ru switch near these structures, by a step of about 0.13 eV for each such atom, so HSE06-D3(BJ)'s values are less sure."]}}}, "inhibitor_on_the_clean_surfaces": {"Ru(0001)": {"whole_molecule": {"held_by": "2 bonds between its S and the face's Ru", "shortest_distances_Å": {"its S to the face's Ru": 2.3}, "bader_charge_of_the_bound_molecule_e": -0.01, "binding_energy_eV": {"r²SCAN+rVV10": -2.08, "rev-vdW-DF2": -1.77, "optB88-vdW": -1.71, "spread": "0.37 eV (18%)"}, "vibrations": "calculated", "desorption": {"log10_prefactor_per_second_at_250_C": 18.3, "log10_rate_constant_per_second": {"r²SCAN+rVV10": [-5.8, -1.2, 1.9], "rev-vdW-DF2": [-2.1, 1.8, 4.5], "optB88-vdW": [-1.4, 2.4, 4.9], "spread": [4.4, 3.6, 3.0]}}}, "fastest_reaction_by_r²SCAN+rVV10_at_250_C": {"equation": "BuSH → SBu* + H*, by S–H scission", "sort": "scission of its S–H bond", "lengths_at_its_top_Å": {"S–H, parting": 1.4}, "bader_charge_of_the_gas's_atoms_at_its_end_e": -0.54, "vibrations": "calculated", "log10_prefactor_per_second_at_250_C": 12.3}, "other_reactions": [{"equation": "BuSH → C₄H₉S* + H*, by C–H scission", "doubts": ["Some of these results are doubtful; see the notes after them."], "notes_on_the_results": {"doubts": ["Its reaction energy is that of a lower form of the product, to which no way was calculated."]}}]}, "Si₃N₄": {"cell": "1.16 nm², 105 atoms before the gas, 1×1 k-points and 510 eV", "whole_molecule": {"held_by": "1 hydrogen bond between its H and the face's N and 1 hydrogen bond between its S and the face's H", "shortest_distances_Å": {"its H to the face's N": 2.03, "its S to the face's H": 2.5}, "bader_charge_of_the_bound_molecule_e": -0.04, "binding_energy_eV": {"r²SCAN+rVV10": -0.77, "rev-vdW-DF2": -0.71, "optB88-vdW": -0.87, "HSE06-D3(BJ)": -0.88, "ωB97M-V": -0.77, "spread": "0.17 eV (22%)"}, "vibrations": "calculated", "desorption": {"log10_prefactor_per_second_at_250_C": 17.4, "log10_rate_constant_per_second": {"r²SCAN+rVV10": [9.4, 10.9, 11.9], "rev-vdW-DF2": [10.1, 11.5, 12.4], "optB88-vdW": [8.2, 9.9, 11.1], "HSE06-D3(BJ)": [8.0, 9.8, 11.0], "ωB97M-V": [9.4, 10.9, 11.9], "spread": [2.1, 1.7, 1.4]}}}, "fastest_reaction_by_r²SCAN+rVV10_at_250_C": {"equation": "NH₂* + BuSH → SBu* + NH₃", "sort": "condensation of its S–H with the face's N–H group", "lengths_at_its_top_Å": {"S–H, parting": 2.42, "H–N, forming": 1.02, "Si–S, forming": 2.84}, "reaction_energy_with_the_by_product_in_the_gas_eV": {"r²SCAN+rVV10": -0.19, "rev-vdW-DF2": -0.22, "optB88-vdW": -0.29, "HSE06-D3(BJ)": -0.34, "ωB97M-V": -0.2, "spread": "0.15 eV (79%)"}, "the_same_with_the_product_settled_to_a_lower_form_which_the_rates_do_not_use_eV": {"r²SCAN+rVV10": -0.32, "rev-vdW-DF2": -0.33, "optB88-vdW": -0.42, "HSE06-D3(BJ)": -0.46, "ωB97M-V": -0.36, "spread": "0.14 eV (44%)"}, "desorption_barrier_of_the_by_product_eV": {"r²SCAN+rVV10": 0.54, "rev-vdW-DF2": 0.51, "optB88-vdW": 0.57, "HSE06-D3(BJ)": 0.56, "ωB97M-V": 0.55, "spread": "0.06 eV (11%)"}, "vibrations": "calculated", "log10_prefactor_per_second_at_250_C": 11.6}, "other_reactions": [{"equation": "BuSH → SBu* + H*, by S–H scission, opening one of the face's Si–N bonds", "notes_on_the_results": {"doubts": ["At 250 °C its product mostly falls back."]}}]}}, "inhibitor_layers": {"Ru(0001)": {"form": "a layer of C₄H₉S from BuSH, held by S–Ru bonds (BuSH → C₄H₉S* + ½ H₂)", "molecules_in_the_cell": 9, "molecules_per_nm2": 5.7, "height_Å": 7.7, "bonds_to_the_face": {"S–Ru": {"for_each_molecule": 2.8, "mean_Å": 2.37}}, "share_of_the_face_hidden_from_above": 0.99, "widest_opening_from_above_Å": 0.2, "widest_opening_with_one_missing_Å": 2.3, "energy_of_adding_the_first_eV": {"r²SCAN+rVV10": -2.93, "rev-vdW-DF2": -2.64, "optB88-vdW": -2.6, "spread": "0.33 eV (11%)"}, "loss_by_heat": {"equation": "C₄H₉S* → C₄H₉* + S*", "doubts": ["Some of these results are doubtful; see the notes after them."], "reaction_energy_eV": {"r²SCAN+rVV10": 0.16, "rev-vdW-DF2": 0.11, "optB88-vdW": 0.09, "spread": "0.07 eV (44%)"}, "vibrations": "calculated and estimated", "log10_rate_of_crossing_its_top_per_molecule_per_second": {"r²SCAN+rVV10": [4.7, 6.3, 7.4], "rev-vdW-DF2": [5.4, 6.8, 7.8], "optB88-vdW": [5.0, 6.5, 7.6], "spread": [0.7, 0.5, 0.4]}, "notes_on_the_results": {"doubts": ["By r²SCAN+rVV10 at 250 °C its product mostly falls back, so its rate of crossing is an upper limit on its decomposing by this path.", "In C₄H₉S* → C₄H₉* + S* nothing was followed to the gas. Its products were reached by no joined path, and may still lie far above their lowest places. So the molecule may decompose nearly as fast as it crosses that top.", "Its reaction energy is that of a lower form of the product, to which no way was calculated.", "The layer is crowded, in that its weakest molecule gains 1.0 eV less than a lone one in r²SCAN+rVV10. Any one molecule's loss can relieve that, so a fast loss may only thin the layer.", "Some states of C₄H₉S* → C₄H₈ + SH* were found at another of the layer's molecules than its first path, so the atoms that are listed for those may be a bystander's."]}}, "loss_by_H₂": {"equation": "C₄H₉S* + H₂ → BuSH + H*", "doubts": ["Some of these results are doubtful; see the notes after them."], "note": "In r²SCAN+rVV10 its top is crossed far faster than this, and the rate is set by the escape of what leaves.", "reaction_energy_with_the_by_product_adsorbed_eV": {"r²SCAN+rVV10": 0.46, "rev-vdW-DF2": 0.58, "optB88-vdW": 0.65, "spread": "0.19 eV (41%)"}, "reaction_energy_with_the_by_product_in_the_gas_eV": {"r²SCAN+rVV10": 1.57, "rev-vdW-DF2": 1.49, "optB88-vdW": 1.74, "spread": "0.25 eV (16%)"}, "vibrations": "calculated", "log10_rate_per_molecule_per_second": {"r²SCAN+rVV10": [-9.5, -5.2, -2.9], "rev-vdW-DF2": [-7.8, -4.5, -2.4], "optB88-vdW": [-10.8, -6.9, -4.3], "spread": [3.0, 2.4, 1.9]}, "notes_on_the_results": {"doubts": ["Another proposed path, which might be lower, came to nothing in DFT.", "A stretch of its way has no located saddle, and a higher one may lie there.", "Its saddle is very loose, or another motion's.", "This is of H₂'s binding. No bound state of the whole molecule was found.", "The layer is crowded, in that its weakest molecule gains 1.0 eV less than a lone one in r²SCAN+rVV10. Any one molecule's loss can relieve that, so a fast loss may only thin the layer."]}}}, "Si₃N₄": {"height_Å": 4.0, "bonds_to_the_face": {"S–Si": {"for_each_molecule": 1.0, "mean_Å": 2.16}}, "share_of_the_face_hidden_from_above": 0.75, "widest_opening_with_one_missing_Å": 5.9, "face's_protons_left_in_the_cell": {"N–H": 9}, "energy_of_adding_the_first_eV": {"r²SCAN+rVV10": -0.42, "rev-vdW-DF2": -0.42, "optB88-vdW": -0.54, "HSE06-D3(BJ)": -0.61, "ωB97M-V": -0.45, "spread": "0.19 eV (45%)"}, "notes_on_the_results": {"doubts": ["By r²SCAN+rVV10 this form wouldn't be taken up in 100 s at 100 Pa and then stay for a second, between 100 and 300 °C, so the layer may not form."]}}}, "precursor_on_a_full_layer": {"Ru(0001)": {"note": "These take the layer as given, though r²SCAN+rVV10 doesn't show it to stay at 150 or 250 or 350 °C.", "whole_molecule": {"held_by": "no bond or hydrogen bond, going by distances", "shortest_distances_Å": {"its O to an inhibitor's H": 2.4}, "height_of_its_Ru_above_the_undisturbed_layer's_highest_heavy_atom_Å": 3.9, "bader_charge_of_the_bound_molecule_e": -0.16, "binding_energy_eV": {"r²SCAN+rVV10": -0.77, "rev-vdW-DF2": -0.7, "optB88-vdW": -1.03, "spread": "0.33 eV (43%)"}, "vibrations": "estimated", "desorption": {"log10_rate_constant_per_second": {"r²SCAN+rVV10": [11.7, "at once", "at once"], "rev-vdW-DF2": [12.6, "at once", "at once"], "optB88-vdW": [8.6, 10.7, 12.1], "spread": [4.0, null, null]}}}}, "Si₃N₄": "It wasn't calculated, since this layer isn't shown to stay at any of these temperatures, by any of the methods."}, "precursor_on_a_layer_with_one_molecule_missing": {"Ru(0001)": {"note": "These take the layer as given, though r²SCAN+rVV10 doesn't show it to stay at 150 or 250 or 350 °C.", "whole_molecule": {"held_by": "no bond or hydrogen bond, going by distances", "shortest_distances_Å": {"its C to an inhibitor's H": 2.47}, "height_of_its_Ru_above_the_undisturbed_layer's_highest_heavy_atom_Å": 1.7, "bader_charge_of_the_bound_molecule_e": -0.21, "binding_energy_eV": {"r²SCAN+rVV10": -0.91, "rev-vdW-DF2": -0.81, "optB88-vdW": -1.34, "spread": "0.53 eV (58%)"}, "vibrations": "estimated", "desorption": {"log10_prefactor_per_second_at_250_C": 19.6, "log10_rate_constant_per_second": {"r²SCAN+rVV10": [10.1, 11.9, "at once"], "rev-vdW-DF2": [11.2, 12.9, "at once"], "optB88-vdW": [5.0, 7.8, 9.7], "spread": [6.2, 5.1, null]}}}, "fastest_reaction_by_r²SCAN+rVV10_at_250_C": {"equation": "Ru(acac)₃ → C₁₅H₂₀O₆Ru* + H*, by C–H scission", "doubts": ["Some of these results are doubtful; see the notes after them."], "sort": "scission of one of its C–H bonds", "lengths_at_its_top_Å": {"C–H, parting": 1.8}, "reaction_energy_eV": {"r²SCAN+rVV10": -0.11, "rev-vdW-DF2": 0.01, "optB88-vdW": -0.47, "spread": "0.48 eV (436%)"}, "vibrations": "estimated", "log10_prefactor_per_second_at_250_C": 9.3, "notes_on_the_results": {"doubts": ["By r²SCAN+rVV10 at 250 °C its H could return within a second, so its rate holds only if that H is carried off.", "Its product has a RuC₁₅H₂₀O₆ with no bond to the face or the layer. Whether that would stay wasn't calculated."]}}}, "Si₃N₄": "It wasn't calculated, since this layer isn't shown to stay at any of these temperatures, by any of the methods."}, "comparison": {"about": "These are calculated steps on ideal slabs, and no forecast of whether or where a film grows, even where the methods agree. A rule that we built on such steps called 22 of 50 published cases of selective deposition rightly (44%), where always saying “no selectivity” gets 25. What follows comes from the same states as the rates above. The precursor's uptake is how often an empty site gains it for at least a second. Where the bound molecule stays that long, every collision is assumed to count, less any that a calculated saddle before that state turns back. Otherwise it's the collisions times the chance of its likeliest reaction that leaves its central atom there. It has a range where a product can fall back or carry that atom off, or where the whole molecule, if it ignored its neighbours, would fill most sites but leaves within a second, as the further step that uses that state up takes a second or no time. Where r²SCAN+rVV10 has a by-product leave within that second, its calculated exit is the further step, and gives no range. By our own criterion the inhibitor stays where a lone molecule takes the layer's form within 100 s at 100 Pa, and then can't return to the gas within a second. A form that loses an H to a metal, or an acidic one to a bare metallic nitride's N or a metal's adsorbed O (whose hop to the metal is assumed), stays instead unless it's over 0.2 eV uphill in free energy, with that H adsorbed or gone as H₂ at 0.1 Pa, and always where we lack the H's energy. The layer is then taken to be complete, unless heat removes one of its molecules, or takes one over the top of a scission on a metal (other than a β hydrogen's), within a second, which may only thin it, and the precursor then has no rate. Nor has it where a form that wouldn't last crosses such a top, or loses one of two fragments other than H, sooner than it returns to the gas. Otherwise, where no form stays the surface is taken to be clean, though a few molecules may still break there, and where only another form does, whose layer wasn't calculated, the precursor has no rate. A layer is full by our own cut-off on what a further molecule gains, and a missing molecule's site is as it was before the inhibitor came. Further bonds, cross-links and reactions of a molecule's leftover ligands are left out, and only a few sorts of loss were searched. A form that has given off a by-product is assumed not to return, though on a hydroxylated oxide it might, by taking a neighbouring OH's proton.", "the_inhibitor's_fate": {"Ru(0001)": {"r²SCAN+rVV10": ["thins or decomposes", "thins or decomposes", "thins or decomposes"], "rev-vdW-DF2": ["thins or decomposes", "thins or decomposes", "thins or decomposes"], "optB88-vdW": ["thins or decomposes", "thins or decomposes", "thins or decomposes"]}, "Si₃N₄": {"r²SCAN+rVV10": ["reacts too slowly to stay", "reacts too slowly to stay", "reacts too slowly to stay"], "rev-vdW-DF2": ["reacts too slowly to stay", "reacts too slowly to stay", "reacts too slowly to stay"], "optB88-vdW": ["reacts too slowly to stay", "reacts too slowly to stay", "reacts too slowly to stay"], "HSE06-D3(BJ)": ["reacts too slowly to stay", "reacts too slowly to stay", "reacts too slowly to stay"], "ωB97M-V": ["reacts too slowly to stay", "reacts too slowly to stay", "reacts too slowly to stay"]}}, "log10_of_the_precursor's_uptake_on_Ru(0001)_over_that_on_Si₃N₄": {"without the inhibitor": {"r²SCAN+rVV10": [14.2, 13.0, 12.1], "rev-vdW-DF2": [16.0, 14.4, 13.3], "optB88-vdW": [10.5, 10.0, 9.6], "spread": [5.5, 4.4, 3.7]}}, "at_250_C": {"the inhibitor": "By r²SCAN+rVV10, on Ru(0001) the inhibitor thins or decomposes, and on Si₃N₄ it reacts too slowly to stay. On Ru(0001) heat breaks up a better-held molecule of the layer in very roughly 10^-6 s (C₄H₉S* → C₄H₉* + S*, +0.2 eV), though its fragments may rejoin. What that leaves can differ from the calculated gap. On Si₃N₄ the inhibitor would react in about 10^4.7 s, so a longer dose or a slightly lower barrier would leave some of it.", "without the inhibitor": "By r²SCAN+rVV10, on Ru(0001) the precursor binds by 4.9 eV and stays, and is assumed to be taken up at every collision, which is an upper limit, as any barrier on its way in is left out. On Ru(0001) its bound state already has a bond far longer than in the gas, and so is partly reacted. On Si₃N₄ the precursor is taken up by reacting (N–H* + Ru(acac)₃ → N–Ru(acac)₂* + Hacac), at about 10^-9 s⁻¹. Its calculated uptake is at least tenfold faster on Ru(0001) by all 3 methods."}}, "run_times": {"about": "Measured hours of all the calculations that this pair draws on, most of which other records share. A card is a GPU.", "programs": ["dft", "dft", "PET-MAD-S 1.6.0", "dft-python", "simple-dftd3 1.7"], "r²SCAN+rVV10": {"core_hours": 6878.01}, "rev-vdW-DF2": {"core_hours": 315.06}, "optB88-vdW": {"core_hours": 382.45}, "HSE06-D3(BJ)": {"core_hours": 90.41, "card_hours": 0.08}, "ωB97M-V": {"core_hours": 55.7, "card_hours": 0.12}, "searches, and other runs": {"core_hours": 1206.4, "card_hours": 0.33}}}